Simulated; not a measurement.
{"formula": "Tl3IrF7", "space_group": "Cm", "property": "Mössbauer parameters", "of": {"nucleus": "193Ir"}, "method": {"name": "r²SCAN+rVV10", "program": "dft", "known_error": "These runs use the DFT code's usual PAW data, as the ground state did."}, "notes": ["The hyperfine field rests on the calculated magnetic order, leaves out its orbital and dipolar parts, which can be as large, and isn't given as a value. It has hardly been tested at this nucleus, and may be several times off.", "Spin–orbit coupling is left out, which can move the gradients at and beside Tl and Ir. In our tests it moved some heavy elements' by next to nothing, and Bi's in Bi₂Se₃ by over half.", "The gradients are those of the magnetic state, whose order, uneven filling of the orbitals or slight distortion can give a site a gradient or an asymmetry that the structure's symmetry forbids.", "The gradient at Ir depends on how its open d shell is filled, which spin–orbit coupling, left out here, can change. In our tests on four salts of Fe with nearly degenerate d orbitals, the splittings were mostly 1.6 to 3 times too large.", "The remaining notes are on the crystal's structure and ground state.", "Without a U, the gap in r²SCAN+rVV10 of a compound with moments on an open d shell can be several times too narrow.", "The magnetic orders were compared without spin–orbit coupling, which is strong on Ir, and can change which is lowest.", "r²SCAN+rVV10 can choose the wrong magnetic order, or give one to a crystal that really has none."], "values": {"sites": {"Ir": {"isomer_shift_mm_per_s": -1.73, "quadrupole_splitting_mm_per_s": -6.82, "Vzz_1e21_V_per_m2": -44.2, "asymmetry": 0.03, "Vzz_axis": "at 89° to its shortest bond (to F)", "contact_hyperfine_field_T": null}}}, "structure": {"cell": {"a": 8.318, "b": 8.142, "c": 6.811, "beta": 117.64}, "sites": [["Tl", "2a", 0, 0, 0], ["Tl", "4b", 0.0011, 0.2497, 0.5396], ["Ir", "2a", 0.5032, 0, 0.0613], ["F", "2a", 0.0399, 0, 0.3649], ["F", "2a", 0.3646, 0, 0.2246], ["F", "2a", 0.6442, 0, 0.904], ["F", "4b", 0.1519, 0.3242, 0.2585], ["F", "4b", 0.3495, 0.1742, 0.8684]], "relaxed_in": "r²SCAN+rVV10", "starting_structure": "a calculated one from the Alexandria database"}, "ground_state": {"method": "r²SCAN+rVV10", "program": "dft", "energy_above_hull_meV_per_atom": 45, "magnetic_order": "antiferromagnetic"}, "notes_on_the_results": {"notes": ["The parameters are for atoms at rest. Velocities are for the γ ray of 73 keV. The splitting has the sign of eQVzz, for the ground level's tabulated quadrupole moment Q of +751 mb (Stone, IAEA, INDC(NDS)-0833, 2021).", "At Ir the calculation gives a contact hyperfine field of size 46.0 T.", "By Löwdin's projections in the DFT code, Ir's d orbitals hold 6.75 electrons, and dxy + dx²−y² − (dxz + dyz)/2 − dz² is −0.62, with z along the axis of Vzz. These counts move charge from anions to cations, so they compare only between sites with like neighbours, and to about 0.03 electron. A positive imbalance makes Vzz more positive, but uneven p orbitals, which aren't counted, often outweigh it.", "The isomer shift is against Ir metal, from the density at the nucleus by a straight line that is fitted to the measured shifts of 7 sites. So few sites make the known error itself unsure, and five of them are complex ions, which we calculated in salts of our own choice.", "The remaining notes are on the crystal's structure and ground state.", "We don't give the band gap with spin–orbit coupling, which is in doubt."]}, "run_times": {"this_property": ["r²SCAN+rVV10 single point with electric field gradients (22 atoms, 96 k-points, spin-polarised): 3.7 min on 4 vCPUs (Intel Xeon).", "r²SCAN+rVV10 single point (22 atoms, 96 k-points, spin-polarised): 1.9 min on 16 vCPUs (Intel Xeon).", "Together these used 45 vCPU-minutes."]}}